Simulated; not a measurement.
{"formula": "Na2ThBr6", "space_group": "Pnnm", "property": "orbital make-up of the electronic states", "method": {"name": "r²SCAN+rVV10, with Löwdin's projections of the states", "program": "our DFT code", "known_error": "In our tests on 61 crystals, our DFT code and VASP agreed within 0.05 eV on a centre and 1 point on a share nine times in ten, but another choice of orbitals often changes a share by 10 to 60% of itself, and typically moves a centre by 0.1 eV, or by 0.3 for an early metal's d and 0.7 for a metal's p."}, "notes": ["Our DFT code projects the states on free atoms' orbitals, made orthogonal by Löwdin's method, and our own script averages over energy, so counts and shares are approximate.", "A shell's centre is the mean energy of the middle 80% of its filled states, over all its element's atoms, and its marks are the means around their 10% and 90% points. Its count includes its share of the bonds, so a formally empty shell has one too.", "Energies are from the valence-band top, and states are counted down to −12 eV, or −17 for Th 6d and Br 4p. A shell may have gaps between its marks, so its centre is a mean and needn't be a level. Weight in a distant band can pull a mark far out, and the centre too.", "The shares of the highest filled and the lowest empty state are means over any states that are degenerate with them. Those within 0.3 eV can differ, since a flatter band nearby can outweigh that state.", "In reality the 5f states of Th are much changed by spin–orbit coupling and by correlation, which are left out, so their figures are only a rough guide.", "The rest of the states lies in shells that aren't named, such as most elements' outer s, or in no orbital, as between the atoms. Most metals' empty p shells aren't projected on, so their neighbours' counts and shares take in part of that weight.", "The d shell of Th is wide enough to take in part of the neighbours' states, so its weight in the filled states can be too high.", "The f shell of Th is empty in the free atom, so its count is mixed in from other states, and its weight in the filled states depends much on the projection.", "r²SCAN puts the empty f levels of Th too low, so their share of the lowest empty states can be too high.", "These states are calculated without spin–orbit coupling, which would split Br 4p, Th 5f and Th 6d.", "The remaining notes are on the crystal's structure and ground state.", "The gap of a halide in r²SCAN+rVV10 is typically 25 to 35% too narrow, by our tests.", "With spin–orbit coupling a gap in r²SCAN+rVV10 is usually too narrow, so it needn't be nearer the real one than the gap without."], "values": {"filled_shells": {"Th 6d": {"electrons_per_atom": 2.1, "centre_eV": null, "lower_mark_eV": null, "upper_mark_eV": -1.0}, "Th 5f": {"electrons_per_atom": 0.6, "centre_eV": -0.72, "lower_mark_eV": -1.3, "upper_mark_eV": -0.3}, "Br 4p": {"electrons_per_atom": 5.4, "centre_eV": -1.06, "lower_mark_eV": -2.2, "upper_mark_eV": -0.3}}, "shares_within_0.3_eV_of_the_valence_band_top_percent": {"Br 4p": 98, "Th 5f": 1, "the rest": 1}, "shares_within_0.3_eV_of_the_conduction_band_bottom_percent": {"Th 5f": 95, "Br 4p": 2, "the rest": 2}, "shares_of_the_highest_filled_state_percent": {"Br 4p": 100}, "shares_of_the_lowest_empty_state_percent": {"Th 5f": 98, "the rest": 2}}, "structure": {"cell": {"a": 6.503, "b": 7.337, "c": 12.426}, "sites": [["Na", "4e", 0, 0, 0.1732], ["Th", "2c", 0, 0.5, 0], ["Br", "4g", 0.2453, 0.1791, 0], ["Br", "8h", 0.2476, 0.6686, 0.1607]], "relaxed_in": "r²SCAN+rVV10", "starting_structure": "a calculated one from the Alexandria database"}, "ground_state": {"method": "r²SCAN+rVV10", "program": "our DFT code", "energy_above_hull_meV_per_atom": 22, "magnetic_order": "none"}, "notes_on_the_results": {"notes": ["Part of Th 6d lies far down, among the s bands, which pull its lower mark down to −13.3 eV, and can pull its centre too, which comes out at −3.04 eV, so neither is given as a value."]}, "run_times": {"this_property": ["Our DFT code, r²SCAN+rVV10 single point with density of states (18 atoms, 48 k-points, 360-point k-mesh for the density of states): 27 s on 16 vCPUs (AMD EPYC)."]}}